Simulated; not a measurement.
{"formula": "YSiO2N", "space_group": "C2/c", "property": "point defect", "of": {"defect": "S on N's site", "site": ["N", "8f", 0.0966, 0.3355, 0.123]}, "method": {"name": "r²SCAN supercell at one k-point, searched from several starting structures in PBEsol, relaxed in VASP, given its energies by single points in our DFT code, corrected for its size, and set against HSE06's band edges", "program": "VASP 6.6.1 for the supercells' structures, with our DFT code for their energies, our DFT code for the band edges and the permittivity, and pydefect 0.10.1 for the correction", "known_error": "Twenty donors' levels were 0.15 eV from measured ones on average, but the seven deeper than 0.1 eV were 0.4 off and the worst 1.4; formation energies were 0.5 eV off for Schottky and Frenkel pairs, nearly all in halides, and a like calculation of neutral oxygen vacancies was 0.8 eV off. All those tests but the oxygen vacancies' had VASP's energies for the supercells, and not our DFT code's. The cells weren't relaxed again in our DFT code, which would usually change the energies only slightly. A capture's relaxation and emission peak are more sensitive to that."}, "notes": ["The remaining notes are on the crystal's structure and ground state.", "The gap in r²SCAN is typically 20 to 30% too narrow, by our tests."], "caution": "Some of these results are doubtful; see the notes after them.", "values": {"host_band_gap_eV": 5.77, "stable_charges": [1, -1, -3], "further_charges_may_be_stable": true, "transition_levels": [{"charges": "+1/-1", "above_valence_band_eV": 4.16, "below_conduction_band_eV": 1.61}, {"charges": "-1/-3", "above_valence_band_eV": 4.91, "below_conduction_band_eV": 0.86}], "formation_energy_with_fermi_level_at_valence_band_top_eV": {"+1": -0.24, "0": 4.29, "-1": 8.08, "-2": 13.09, "-3": 17.91}, "formation_energy_with_fermi_level_in_mid_gap_eV": 2.64, "growth_for_these_energies": {"favours_the_defect": "most", "chemical_potentials_from_elements_at_0_K_eV": {"S": -3.15, "N": -2.25}, "in_equilibrium_with": ["elemental Si", "solid Si₃N₄ from the Materials Project", "solid Y₂SiO₅ from the Materials Project", "solid Y₂O₂S from the Materials Project"]}, "capture_of_a_carrier": {"charge_before": -1, "captures": "hole", "zero_phonon_line_eV": 3.79, "relaxation_energy_eV": 2.61, "mean_phonon_energy_meV": 35, "huang_rhys_factor": null, "classical_barrier_to_nonradiative_capture_eV": 0.13, "emission_peak_if_radiative_eV": 1.18, "emission_width_at_300_K_eV": 0.93}}, "structure": {"cell": {"a": 7.03, "b": 12.197, "c": 18.19, "beta": 90.86}, "sites": [["Y", "4a", 0, 0, 0], ["Y", "4e", 0, 0.0084, 0.25], ["Y", "4e", 0, 0.3186, 0.25], ["Y", "4e", 0, 0.6551, 0.25], ["Y", "8f", 0.0196, 0.3344, 0.5006], ["Si", "8f", 0.0798, 0.1722, 0.6288], ["Si", "8f", 0.205, 0.2106, 0.1211], ["Si", "8f", 0.2161, 0.4562, 0.125], ["O", "8f", 0.1383, 0.1535, 0.1982], ["O", "8f", 0.1435, 0.1555, 0.042], ["O", "8f", 0.1641, 0.4841, 0.7028], ["O", "8f", 0.1663, 0.483, 0.5465], ["O", "8f", 0.1942, 0.1769, 0.708], ["O", "8f", 0.1966, 0.175, 0.5516], ["N", "8f", 0.0421, 0.0524, 0.8732], ["N", "8f", 0.0538, 0.2888, 0.8746], ["N", "8f", 0.0966, 0.3355, 0.123]], "relaxed_in": "r²SCAN", "starting_structure": "a measured one from the Crystallography Open Database"}, "ground_state": {"method": "r²SCAN", "program": "our DFT code", "energy_above_hull_meV_per_atom": 0, "magnetic_order": "none"}, "notes_on_the_results": {"notes": ["By its imaginary polar vibration the perfect crystal would distort at 0 K, and these numbers are for the undistorted form.", "Charges from +1 to −3 were calculated, in a supercell of 180 atoms whose images lie 12.2 Å apart. There, at one mean-value k-point, away from Γ, VASP relaxed 22 defect structures with PBEsol, and then, with r²SCAN, the best at each charge that the defect held. A relaxation stops, often at its first step in the second functional, once it is predicted to gain under 4 meV more in the first or 8 meV in the second, and that gain is counted. One that runs out of steps may have up to 50 meV left. The size correction (after Kumagai and Oba) uses a static permittivity taken as 11 to 32 by axis. In our DFT code's perturbation theory with r²SCAN a polar vibration is imaginary, at 31i cm⁻¹, so the crystal has no static permittivity of its own, and that vibration is taken as real and very soft. Of three sites it is on the one that is lowest at a charge of +1, by 0.03 and 0.11 eV in PBEsol. Its other charges were started only there, and on another site its levels may differ.", "Aligned by the mean electrostatic potential, HSE06's valence-band top lies 0.67 eV below r²SCAN's, and its conduction-band bottom 0.31 eV above r²SCAN's, whose gap is 4.80 eV with the supercell's settings. Unless it is said below, a deep level stays put while those edges move, so its depth changes by that edge's shift.", "The formation energies and levels are from single points in our DFT code with r²SCAN, at the same k-point, on the structures that VASP relaxed: the perfect cell's and the defect's at charges of +1, 0, −1, −2 and −3. The elements' energies are our DFT code's too, as the chemical potentials are. The structures, the spins, the orbitals that decide which states count and the relaxation that follows a capture are VASP's. So are r²SCAN's own gap and band edges above, and the energy by which the perfect crystal traps a carrier, which therefore compares only roughly with the energies here.", "The level (+1/−1) takes more than one electron at once (negative U), and there the charge 0 lies 0.37 eV higher. The level (−1/−3) takes more than one electron at once, but there the charge −2 lies 0.10 eV higher, so near that a negative U isn't shown.", "At a charge of +1, it has 2 Si at 2.12 to 2.22 Å and 2 Y at 2.67 Å, where N had 2 Si at 1.70 Å and 2 Y at 2.38 to 2.43 Å, and lies 0.5 Å off the site. At a charge of −1, it has 3 Si at 2.37 to 3.22 Å, 3 O at 2.71 to 2.81 Å and 5 Y at 2.88 to 3.33 Å, where N had 2 Si at 1.70 Å, 2 Y at 2.38 to 2.43 Å and 2 O at 2.67 Å (of which 1 Si is now 3.72 Å away), and lies 2.3 Å off the site. At a charge of −3, it has 3 Si at 2.45 to 3.18 Å, 3 O at 2.77 to 2.87 Å, 6 Y at 2.78 to 3.35 Å and 1 N at 2.91 Å, where N had 2 Si at 1.70 Å, 2 Y at 2.38 to 2.43 Å and 1 O at 2.66 Å (of which 1 Si is now 3.91 Å away), and lies 2.4 Å off the site.", "At a charge of −1 the defect can capture a hole from the valence-band top, which frees 3.79 eV. The atoms then move, by 15.0 amu^½ Å in mass-weighted distance, and give 2.61 eV to phonons, so the emission peaks at 1.18 eV. Of that relaxation, 0.34 eV is the correction for the cell's size, mostly for the ions' polarisation beyond it. The motion and its forces are only those within the cell. By the forces that set off that motion, the phonons' mean energy is 35 meV, and so the Huang–Rhys factor is 75. That makes the band 0.71 eV wide at half its height in the cold, and 0.93 eV at 300 K. The two states' parabolas cross 0.13 eV up, which is the classical barrier to capture without light. Any error in HSE06's gap passes into these energies. This capture is at the level (0/−1), 3.79 eV above the valence-band top and 1.98 eV below the conduction-band bottom. That isn't among the levels above, since the state at a charge of 0 misses being stable by 0.37 eV where it comes nearest. In that state, with one unpaired electron and 40% of the atoms' spin on one Si, it has 1 Si at 2.07 Å and 2 Y at 2.70 Å, where N had 2 Si at 1.70 Å and 2 Y at 2.38 to 2.43 Å (of which 1 Si is now 3.72 Å away), and lies 1.3 Å off the site, and 2 O atoms have moved 0.8 to 0.9 Å away from the defect's site. Stiff modes rule the phonons' mean energy, and far softer ones the atoms' motion, so that Huang–Rhys factor can't be trusted. The hole is taken from its band's edge, though by this method it first traps itself in this crystal, by 0.83 eV, which would lower the zero-phonon line by as much. In our tests in GaN, this method's emission peaks were 0.15 to 0.9 eV too low.", "N₂ and O₂ are taken as no richer than at 1000 K and 1 bar, and all else is at 0 K. With the Fermi level less than 0.24 eV above the valence-band top its energy is below zero, so it would form until it had pushed the Fermi level back. The supercell's shape and volume were held, and the strain around this S reaches its images, so the formation energies may be too high or too low.", "At a charge of −1 and −3 it has moved so far that it is really an interstitial beside a vacancy. Only the nearest neighbours are listed, so longer bonds may be left out. HSE06 often makes so wide a gap too narrow, by a few tenths of an eV or, in the widest, by over 2 eV, so levels may lie further from one edge or both than is given, and one just inside the true gap may be missed. The edges' error also passes into the formation energies of charged states, and of those with a shallow or localised carrier."]}, "run_times": {"this_property": ["Our DFT code, r²SCAN single point (60 atoms, 12 k-points): 6 s on 16 vCPUs (AMD EPYC).", "Our DFT code, HSE06 single point with band energies (60 atoms, 9 k-points, bands at 4 k-points): 9.0 min on 16 vCPUs (AMD EPYC).", "Our DFT code, r²SCAN single point with band energies (60 atoms, 30 k-points, bands at 4 k-points): 13 s on 16 vCPUs (AMD EPYC).", "Our DFT code, r²SCAN DFPT Γ-point phonons, permittivity and Born charges with their ground state (60 atoms, 12 k-points, further k-points of its own for the field's response): 3.6 min on 16 vCPUs (AMD EPYC).", "pydefect, finite-size charge corrections, 24 runs: 2 to 4 s each on 4 vCPUs (AMD EPYC), summing to 70 s.", "Our DFT code, r²SCAN single point, 6 runs (180 atoms, 1 k-point): from 86 s (charged cell) to 5.5 min (spin-polarised) on 4 vCPUs (Intel Xeon), summing to 17 min.", "Its runs, timed or not, include those on the perfect crystal, and any on an element, but not those behind its hull of competing phases."]}}